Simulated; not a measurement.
{"formula": "Cu2MgSnSe4", "space_group": "I-4", "property": "piezoelectric response", "method": {"name": "r²SCAN, from the Berry phases and stresses of strained cells, the Born charges and the vibrations at Γ, at 0 K", "program": "dft", "known_error": "In our tests of r²SCAN on three crystals like wurtzite, d₃₃ was 2 to 20% from the measured one, and a soft crystal's coefficients, or those whose electrons' and atoms' parts largely cancel, can be much further off."}, "notes": ["The coefficients are the independent ones of one domain, in Voigt's notation, with x along a and y in the plane of a and b. e is for a held strain, and d for a free crystal.", "The values leave out spin–orbit coupling.", "The remaining notes are on the crystal's structure and ground state.", "The ground state's two gaps alone don't show whether spin–orbit coupling has inverted the bands.", "r²SCAN puts Cu's and Ag's filled d levels too high, so such a compound's gap is typically 0.6 to 1.1 eV too narrow, and can close."], "caution": "Some of these results are doubtful; see the notes after them.", "structure": {"cell": {"a": 5.754, "c": 11.597}, "sites": [["Cu", "2a", 0, 0, 0], ["Cu", "2c", 0, 0.5, 0.25], ["Mg", "2b", 0, 0, 0.5], ["Sn", "2d", 0, 0.5, 0.75], ["Se", "8g", 0.2267, 0.25, 0.1239]], "relaxed_in": "r²SCAN", "starting_structure": "a calculated one from the Open Quantum Materials Database"}, "values": {"largest_longitudinal_e_C_per_m2": null, "largest_longitudinal_d_pC_per_N": null, "largest_shear_d_pC_per_N": null, "size_of_hydrostatic_d_pC_per_N": null, "largest_longitudinal_g_mV_m_per_N": null, "largest_thickness_coupling_k2_percent": null, "largest_shear_thickness_coupling_k2_percent": null, "largest_clamped_film_e31f_C_per_m2": null, "largest_harvesting_figure_GPa": null, "e_C_per_m2": null, "d_pC_per_N": null}, "ground_state": {"method": "r²SCAN", "program": "dft", "energy_above_hull_meV_per_atom": 21, "magnetic_order": "none"}, "notes_on_the_results": {"notes": ["The numbers that follow are only as calculated, and are too unsure to count as results. In r²SCAN the least direct gap is only 0.27 eV, which is too small for us to rely on the response to a field.", "Piezoelectric stress coefficients, with x along a and y in the plane of a and b: e₁₄ = 0.10, e₁₅ = −0.06, e₃₁ = −0.02 and e₃₆ = 0.14 C/m². Strain coefficients, for a free crystal, as calculated but too unsure to count: d₁₄ = 3.1, d₁₅ = −2.0, d₃₁ = −0.9 and d₃₆ = 4.6 pC/N.", "Elastic constants, with the atoms free and no field: C₁₁ = 76.9, C₁₂ = 50.0, C₁₃ = 50.5, C₃₃ = 78.8, C₄₄ = 31.8, C₆₆ = 31.2 and C₁₆ = 1.1 GPa.", "The longitudinal e is largest in size along (x, y, z) = (0.45, 0.68, 0.58), at +0.14 C/m². Of that, −0.58 comes from the electrons with the atoms held, and +0.72 from the atoms' shifts.", "A plate's most nearly longitudinal thickness vibration has a coupling k² of up to 0.2%, with the plate's normal along (x, y, z) = (0.42, 0.71, 0.56). Along it, the static permittivity with the cell held is 13.6, and the stiffness against stretching is 99 GPa. A shear thickness vibration's k² is up to 0.4%, with the normal along (x, y, z) = (−0.16, 0.70, 0.70). Its motion is along (x, y, z) = (0.98, 0.13, 0.16), with an e of 0.13 C/m² in size and a stiffness at zero field of 29.7 GPa. The static permittivity along that normal is 13.6.", "In a film that its substrate holds in the plane, the transverse coefficient e₃₁,f, which is the charge on its faces for a stretch in the plane, is up to 0.15 C/m² in size, with the film's normal along (x, y, z) = (0.49, 0.67, 0.56). With that normal, e₃₁,f is −0.15 C/m² for a stretch along (x, y, z) = (−0.48, 0.74, −0.47), against −0.10 for one across that. Of the −0.15, +0.52 comes from the electrons with the atoms held, and −0.67 from the atoms' shifts. The harvesting figure e₃₁,f²/ε is up to 0.2 GPa, with the normal along (x, y, z) = (0.49, 0.67, 0.55), where the film's relative permittivity is 13.6.", "In size, the largest longitudinal d is 2.3 pC/N, along (x, y, z) = (0.42, 0.70, 0.58). The largest voltage coefficient g of a plate with electrodes on its faces, which is d over the free crystal's permittivity, both along its normal, is 19.5 mV m/N, along (x, y, z) = (0.42, 0.70, 0.58). The largest shear coefficient of any cut is 4.9 pC/N in size, with the field along c, and the shear in the plane normal to the field. The crystal isn't polar, so an equal pressure on all sides gives no polarisation.", "The electrons' and the atoms' parts largely cancel, so e and the figures that follow from it are rough."]}, "run_times": {"this_property": ["r²SCAN DFPT Γ-point phonons, permittivity and Born charges with their ground state (8 atoms, 200 k-points, 10×10×10 k-mesh for the density and further k-points of its own for the field's response): 1.9 min on 16 vCPUs (AMD EPYC).", "r²SCAN single point with Berry-phase polarisation (8 atoms, 8×8×8 k-mesh): 1.9 min on 4 vCPUs (AMD EPYC).", "r²SCAN single point with Berry-phase polarisation, 4 runs (8 atoms, 8×8×8 k-mesh): 39 to 72 s each on 16 vCPUs (AMD EPYC), summing to 3.7 min.", "Together these used 98 vCPU-minutes."]}}